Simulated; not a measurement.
{"formula": "AgCdCl3", "space_group": "C2/m", "property": "refractive index and optical absorption", "method": {"name": "r²SCAN+rVV10 by independent particles, moved to HSE06's gap, without excitons, local fields, phonons or spin–orbit coupling", "program": "dft", "known_error": "In our tests on 54 crystals with direct gaps over 1.2 eV, it missed the refractive index measured below the gap by 3% on average, while Abbe numbers were about a quarter too high, and absorption near the edge was often only half the measured."}, "notes": ["The onsets share the error of HSE06's gap. In our tests on 80 compounds of Cu or Ag, HSE06 missed the measured gap by 0.35 eV on average, and was usually too narrow.", "The remaining notes are on the crystal's structure and ground state.", "r²SCAN+rVV10 puts Cu's and Ag's filled d levels too high, so such a compound's gap is typically 1 to 2 eV too narrow, and can close."], "caution": "The crystal's structure or ground state is in some doubt; see the notes after the results.", "structure": {"cell": {"a": 16.292, "b": 3.929, "c": 7.51, "beta": 95.57}, "sites": [["Ag", "4i", 0.0675, 0, 0.3861], ["Cd", "4i", 0.3332, 0, 0.1599], ["Cl", "4i", 0.1682, 0, 0.0835], ["Cl", "4i", 0.1871, 0, 0.6184], ["Cl", "4i", 0.4892, 0, 0.2358]], "relaxed_in": "r²SCAN+rVV10", "starting_structure": "a calculated one from the Alexandria database"}, "values": {"refractive_index_at_long_wavelengths": 1.9, "electronic_permittivity": 3.61, "refractive_index_at_589_nm": 1.94, "refractive_index_at_589_nm_by_polarisation": {"at 36° from c": 1.91, "along b": 1.94, "at 42° from a": 1.97}, "birefringence_at_long_wavelengths": 0.058, "birefringence_at_589_nm": 0.062, "abbe_number": 30, "onset_of_direct_absorption_at_1_per_μm_eV": 3.68, "onset_above_band_gap_eV": 0.25, "onset_of_direct_absorption_at_10_per_μm_eV": 5.23, "direct_absorption_at_589_nm_per_μm": 0, "efficiency_of_an_ideal_solar_cell_0.5_μm_thick_by_direct_absorption_percent": 0.7}, "ground_state": {"method": "r²SCAN+rVV10", "program": "dft", "energy_above_hull_meV_per_atom": 28, "magnetic_order": "none"}, "notes_on_the_results": {"notes": ["Every transition is moved up by 0.99 eV, which makes the least direct gap 3.45 eV, as in HSE06. That is also its band gap, to within 0.02 eV.", "The transition across r²SCAN+rVV10's least direct gap, at Γ, is forbidden or nearly so: its Kane energy 2|p|²/m is under 0.01 eV. The first transition at that point whose mean Kane energy is 1 eV or more lies 0.72 eV higher.", "Some polarisation reaches 1 per μm at 3.53 eV, and at 4.47 eV all of them do, a spread of 0.94 eV. The first polarisation lies along b and the last at 42° from a, 90° apart.", "Up to 10 eV, the mean ε₂, smoothed by 0.1 eV, has a peak of 5.1 at 8.8 eV.", "The remaining notes are on the crystal's structure and ground state.", "The crystal's strongest bonds, judged by their lengths, formed layers before its relaxation, and now form a three-dimensional network."]}, "run_times": {"this_property": ["HSE06 single point with band energies (10 atoms, 36 k-points, bands at 3 k-points): 10 s on 16 vCPUs (AMD EPYC).", "r²SCAN+rVV10 single point with independent-particle optics (10 atoms, 80 k-points, 105 bands, k·p interpolation between the k-points): 1.8 min on 4 vCPUs (Intel Xeon).", "r²SCAN+rVV10 single point with independent-particle optics (10 atoms, 80 k-points, 1 k-point for the optics, 18 empty bands): 42 s on 4 vCPUs (Intel Xeon).", "Together these used 12 vCPU-minutes."]}}